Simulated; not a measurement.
{"formula": "KHgZnF6", "space_group": "P-31c", "property": "relaxed structure and formation energy", "method": {"name": "r²SCAN", "program": "dft", "known_error": "On oxides and halides in our tests, it missed measured formation enthalpies by 0.07 eV per atom and volumes by 1% on average. Its competing phases and elements may have used any of our builds. Put on one zero, their energies agreed within 0.13 meV per atom in nine of ten, but about one magnetic run in fifty ended in another state."}, "notes": ["A learned potential took the relaxation's first steps, and DFT finished it. No distortion of lower symmetry was looked for, except any that an order of spins or orbitals brings, so the crystal may be unstable against one.", "The values with spin–orbit coupling rest on a further run, with no atom moved and the spins started along c. All the others leave it out.", "The hull is built from a list of measured and predicted phases of these elements, in the same method. Most of those were relaxed by a learned potential and then loosely by DFT, which in a few left the potential's cell as it was.", "The formation energy is relative to bcc K, solid Hg, hcp Zn and F₂ molecules.", "Our list of phases has no other structure of this formula, so none was compared.", "Without a U, r²SCAN can turn an insulating oxide or halide with moments into a metal.", "r²SCAN can give a metal moments that are too large, or that the real one lacks, and can choose the wrong order."], "caution": "Some of these results are doubtful; see the notes after them.", "values": {"formation_energy_eV_per_atom": -2.08, "energy_above_hull_meV_per_atom": 75, "cohesive_energy_eV_per_atom": 2.98, "band_gap_eV": 0.0, "states_at_fermi_level_per_eV_per_atom": 0.49, "unenhanced_sommerfeld_coefficient_mJ_per_K2_per_mol_of_atoms": 1.16, "density_g_per_cm3": 4.58, "volume_Å3_per_atom": 16.88, "magnetic_order": "ferromagnetic", "kind_of_order_is_decided_in_this_method": false, "net_moment_μB_per_formula_unit": 1.0, "formation_energy_with_spin_orbit_eV_per_atom": -2.083, "band_gap_with_spin_orbit_eV": 0.0, "states_at_fermi_level_with_spin_orbit_per_eV_per_atom": 0.4, "dimensions_of_bonding": 3, "is_polar": false, "nearest_neighbours_Å": {"Zn–F": 2.0, "Hg–F": 2.21, "K–F": 2.67}, "neighbours": {"K": "6 F at 2.67 Å [KF₆ octahedron]", "Hg": "6 F at 2.21 Å [HgF₆ octahedron, angles 74 to 97°]", "Zn": "6 F at 2.00 Å [ZnF₆ octahedron, angles 83 to 94°]", "F": "1 Zn at 2.00 Å, 1 Hg at 2.21 Å (Zn–F–Hg 102°) and 1 K at 2.67 Å"}, "shortest_distances_of_other_pairs_Å": {"Hg–Zn": 3.27}, "lowest_mixture_of_other_formulas": [{"formula": "KHgF4", "space_group": "I4/mcm", "share_of_atoms": 0.667, "formation_energy_eV_per_atom": -1.938, "structure_is_by_analogy": true}, {"formula": "ZnF2", "space_group": "P4_2/mnm", "share_of_atoms": 0.333, "formation_energy_eV_per_atom": -2.591, "structure_is_from": "the Materials Project"}], "energy_above_that_mixture_meV_per_atom": 75}, "structure": {"cell": {"a": 5.665, "c": 10.934}, "sites": [["K", "2b", 0, 0, 0], ["Hg", "2c", "1/3", "2/3", 0.25], ["Zn", "2d", "2/3", "1/3", 0.25], ["F", "12i", 0.0266, 0.3887, 0.6479]], "relaxed_in": "r²SCAN", "before_relaxation": {"source": "a calculated one from the Alexandria database", "space_group": "P-31c", "cell": {"a": 5.789, "c": 10.928}, "sites": [["K", "2b", 0, 0, 0], ["Hg", "2c", "1/3", "2/3", 0.25], ["Zn", "2d", "2/3", "1/3", 0.25], ["F", "12i", 0.0261, 0.3887, 0.6463]]}}, "notes_on_the_results": {"notes": ["The states at the Fermi level are averaged over about 0.1 eV. Its bands overlap so little that this average may be what gives it most of them, so they and the Sommerfeld coefficient are only rough.", "Through its 6 F, Hg shares edges with 3 Zn. Through its 6 F, Zn shares edges with 3 Hg. That count leaves out K.", "The magnetic order is undecided, since the lowest states are too close to rank with confidence.", "The Hg ions lie on a symmetry axis and, by a rough count from the net moment, may have their d level partly filled. Uniform strains that split it led to no clearly lower state, but no run started from a Jahn–Teller distortion that alternates from ion to ion. So r²SCAN could have missed a gap that needs such a distortion, or an order of the orbitals or charges.", "Any gap is under 0.05 eV, as the valence and conduction bands touch or nearly do."]}, "run_times": {"relaxation_and_ground_state": ["The learned potential PET-MAD, first guess at the structure, which DFT may not use (18 atoms): 16 s on 4 vCPUs (AMD EPYC).", "r²SCAN single point, 10 runs (18 atoms): from 10 s (75 k-points, light settings) to 26 s (75 k-points, spin-polarised, light settings) on 4 vCPUs (Intel Xeon), summing to 3.4 min.", "r²SCAN single point, 6 runs (spin-polarised): from 21 s (36 atoms, 50 k-points, light settings) to 35 s (18 atoms, 405 k-points) on 16 vCPUs (Intel Xeon), summing to 2.7 min.", "r²SCAN relaxation (18 atoms, 150 k-points, spin-polarised, 7 steps): 23 s on 16 vCPUs (Intel Xeon).", "r²SCAN single point with band energies, 2 runs (18 atoms, 405 k-points, spin-polarised): 25 s (bands at 9 k-points) and 53 s (bands at 98 k-points) on 16 vCPUs (Intel Xeon).", "r²SCAN single point with density of states (18 atoms, 75 k-points, 600-point k-mesh for the density of states, spin-polarised): 30 s on 16 vCPUs (Intel Xeon).", "r²SCAN+SOC single point with density of states (18 atoms, 75 k-points, 600-point k-mesh for the density of states): 5.0 min on 16 vCPUs (Intel Xeon).", "Together these used 2.9 vCPU-hours."]}}